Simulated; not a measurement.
{"what": "The least recoil energy that knocks O off a surface, as in sputtering and in the ion step of plasma atomic layer etching", "surface": "fluorinated anatase TiO₂(001), with 4.7 terminal F per nm²", "kick": "It's given to the O atom, along the outward normal.", "series": "Other records change the material, its ending, the modifier, its coverage, the kicked atoms or the angle.", "method": "Born–Oppenheimer molecular dynamics in plane-wave PAW DFT, with r²SCAN in VASP, a cutoff of 400 eV and no dipole correction. It has Γ alone, Gaussian smearing of 0.08 eV, whose free energy it follows, and the PAW files F, O and Ti_pv.", "search": "The kicked atoms are given one common velocity, and the rest start still, at 0 K. Velocity Verlet moves them on VASP's forces, with no thermostat and a time step that keeps each move under about 0.1 Å. As bonds stretch, the electrons are solved again from spin-polarised starts, and a lower state is taken. A trial near the threshold then goes back to about where that state became the lower. The energy that it still gains is added to the outward motion of the kicked atoms and their ligands. A trial ends once the leading atom has turned back, or has come clear, with whatever it carries, by 2.5 Å more than the covalent radii's sum and at least 4 Å, or by 0.8 Å less once it's over the whole slab and pulled by under 0.2 eV/Å. One that does neither in 1.6 ps or 700 steps, or that nears the slab's next image, counts as not leaving. One that is clear counts as leaving if it has energy to spare. That is its kinetic energy along the normal, less the binding that remains and the numerical drift of the total energy, of which a hot molecule, or one with atoms that weren't kicked, is charged only its rise's share. The binding comes from the slab and the fragment calculated apart, each neutral and as it stands. Kicks are tried until one that takes it off and one that doesn't lie within 6%. That assumes that a stronger kick never does less, which can fail where the atom runs into others or can take them with it. Where that seemed likely, a weaker kick was tried too.", "limits": "This is one site and one direction, and counts only the first flight. What leaves is taken to be neutral, and the electrons stay in their lowest state that was found. Their total spin is free to change, which a real flight may be too quick for, and would then cost more. There are no vibrations, which would spread the threshold, and no spin–orbit coupling, which would lower it for a heavy open-shell atom. It isn't the ion energy at which sputtering begins, since an ion passes on only part of its energy, and that has to be turned outwards.", "check_against_measurements": "Three thresholds in r²SCAN were checked against electron-beam damage. A threshold's largest part is the energy to free an atom, which was checked by 24 elements' cohesive energies, without zero-point or spin–orbit terms. In r²SCAN those are a mean of 0.36 eV (6%) off, and the differences between elements 0.51 eV (25%), of which 94% have the right sign. The three thresholds meet the marks that were set beforehand, and those differences miss theirs, of 20%. Neither check has a surface of this sort, so it's unchecked.", "slab": "Ti₃₆F₁₂O₆₆, over 128 Å². The slab was cut from the bulk crystal, with 4 trilayers, of which the lowest 2 are held. In every third row of its Ti–O–Ti bridges each O was exchanged for two F, at places that were sought with the learned potential PET-MAD and ranked in r²SCAN+rVV10. Its back has the same ending, which is held too. The spacing of the opened rows is this cell's, and the slab leaves out the real clean face's reconstruction. Its lattice is r²SCAN+rVV10's, from our DFT code. Its free atoms were relaxed in r²SCAN in VASP, to a largest force of 0.04 eV/Å.", "threshold_in_r²SCAN": {"eV": 10.2, "between_eV": [9.972, 10.52], "found": "as the middle of those two kicks, to within 2.7%", "the_O_leaves_just_above_it_as": "O", "ratio_to_the_frozen_removal_energy": 1.16}, "the_kicked_atoms": {"about": "In r²SCAN, before the kick. Bonds are judged by distance, up to 1.25 times the covalent radii's sum, but none is counted between a compound's cations, and only one for an H on a non-metal. Bader's charges scatter by about 0.1 e between like atoms.", "kicked_mass_Da": 16.0, "depth_of_the_O_under_the_highest_atom_Å": 0.91, "bonds_to_the_rest_Å": {"O–Ti": [1.79, 1.83]}, "Bader_charges_e": {"the_kicked_O": -1.04, "mean_of_the_atoms_that_hold_it": {"Ti": 2.25}}, "the_slab's_gap_on_these_k_points_eV": 2.87}, "frozen_removal_energy": {"about": "The energy to take the kicked atoms far away with every atom frozen, theirs and the slab's, as single points on the r²SCAN structure. The slab and the free atoms are each neutral, and each the lowest that a few starting spins led to. The other methods start from r²SCAN's electronic states, and only rVV10 has long-range dispersion. Nothing relaxes, so it's more than a desorption energy.", "eV": {"r²SCAN": 8.85, "r²SCAN+rVV10": 8.94, "PBEsol": 9.29, "RPBE": 8.34, "HSE06": 8.33}, "the_methods": "agree that it costs energy", "spread_eV": 0.96, "spread_%_of_r²SCAN's": 10.9, "moments_in_r²SCAN_μB": {"free O": 2, "the slab that is left": 0.06}}, "trials_in_r²SCAN": [{"kick_eV": 9.972, "outcome": "the O turned back", "after_fs": 101, "steps_calculated": 52, "highest_rise_Å": 2.88, "gained_by_changes_of_spin_state_eV": 0.36, "drift_of_the_total_energy_%_of_the_kick": 0.6}, {"kick_eV": 10.52, "outcome": "O leaves", "after_fs": 76, "steps_calculated": 46, "highest_rise_Å": 3.59, "kinetic_energy_along_the_normal_eV": 0.43, "binding_that_remains_eV": 0.09, "spare_eV": 0.28, "gained_by_changes_of_spin_state_eV": 0.32, "drift_of_the_total_energy_%_of_the_kick": 0.6}, {"kick_eV": 12.69, "outcome": "O leaves", "after_fs": 46, "steps_calculated": 46, "highest_rise_Å": 3.65, "kinetic_energy_along_the_normal_eV": 3.0, "binding_that_remains_eV": 0.07, "spare_eV": 2.87, "gained_by_changes_of_spin_state_eV": 0.33, "drift_of_the_total_energy_%_of_the_kick": 0.5}], "least_energy_of_a_particle_that_could_give_the_kick": {"about": "By the kinematics of one elastic head-on collision, from the r²SCAN threshold. They hold only for one direct hit from behind the atom, as by an electron that has crossed a thin foil, and aren't thresholds for a plasma's ions.", "an_ion_eV": {"He": 16.0, "Ne": 10.4, "Ar": 12.5, "Kr": 19.0, "Xe": 26.5}, "an_electron_keV": 69.9}, "tests_of_the_method": {"The frozen removal energy in r²SCAN on a shifted 2×2 mesh": {"eV": 8.85, "difference_eV": 0.0, "difference_%": 0.0}}, "structure": {"about": "In Å, with atoms counted from 0.", "cell": [[11.325, 0.0, 0.0], [0.0, 11.325, 0.0], [0.0, 0.0, 24.1]], "symbols": ["F", "F", "F", "F", "F", "F", "O", "O", "O", "O", "O", "O", "Ti", "Ti", "Ti", "Ti", "Ti", "Ti", "Ti", "Ti", "Ti", "O", "O", "O", "O", "O", "O", "O", "O", "O", "O", "O", "O", "O", "O", "O", "O", "O", "O", "Ti", "Ti", "Ti", "Ti", "Ti", "Ti", "Ti", "Ti", "Ti", "O", "O", "O", "O", "O", "O", "O", "O", "O", "O", "O", "O", "O", "O", "O", "O", "O", "O", "Ti", "Ti", "Ti", "Ti", "Ti", "Ti", "Ti", "Ti", "Ti", "O", "O", "O", "O", "O", "O", "O", "O", "O", "O", "O", "O", "O", "O", "O", "O", "O", "O", "Ti", "Ti", "Ti", "Ti", "Ti", "Ti", "Ti", "Ti", "Ti", "O", "O", "O", "O", "O", "O", "F", "F", "F", "F", "F", "F"], "positions": [[7.544, 4.325, 2.0], [11.319, 6.907, 2.008], [3.768, 4.335, 2.008], [3.769, 6.906, 2.009], [11.319, 4.337, 2.009], [7.546, 6.896, 2.016], [7.543, 9.63, 2.818], [11.322, 9.633, 2.818], [3.769, 9.632, 2.819], [11.318, 1.609, 2.819], [3.77, 1.609, 2.82], [7.545, 1.607, 2.821], [7.544, 3.295, 3.405], [11.32, 7.946, 3.406], [3.77, 7.946, 3.407], [3.77, 3.296, 3.407], [11.319, 3.296, 3.407], [7.545, 7.944, 3.408], [11.319, 11.283, 3.589], [7.544, 11.28, 3.59], [3.769, 11.283, 3.59], [9.432, 3.503, 3.857], [5.658, 3.503, 3.857], [1.882, 3.5, 3.858], [1.882, 7.74, 3.858], [5.657, 7.74, 3.858], [9.433, 7.743, 3.859], [9.432, 11.28, 3.949], [1.882, 11.284, 3.949], [5.657, 11.283, 3.949], [7.545, 3.715, 5.383], [11.32, 3.714, 5.383], [3.77, 3.715, 5.383], [11.32, 7.528, 5.384], [7.545, 7.529, 5.384], [3.77, 7.529, 5.384], [11.32, 11.285, 5.504], [7.545, 11.282, 5.504], [3.769, 11.283, 5.504], [9.433, 3.74, 5.813], [1.884, 3.74, 5.813], [5.659, 3.74, 5.813], [9.433, 7.505, 5.814], [1.882, 7.504, 5.814], [5.657, 7.505, 5.814], [9.432, 11.286, 5.899], [5.657, 11.286, 5.899], [1.882, 11.285, 5.899], [1.882, 5.622, 6.229], [9.433, 5.622, 6.229], [5.658, 5.622, 6.229], [5.657, 1.847, 6.27], [9.431, 1.847, 6.27], [1.882, 1.847, 6.27], [1.881, 9.396, 6.271], [5.657, 9.396, 6.272], [9.433, 9.396, 6.272], [9.442, 11.284, 7.876], [1.868, 11.284, 7.876], [5.66, 11.284, 7.874], [5.66, 3.742, 7.821], [1.869, 3.743, 7.823], [9.443, 3.743, 7.823], [1.869, 7.508, 7.863], [5.66, 7.508, 7.861], [9.442, 7.508, 7.863], [1.879, 1.867, 8.216], [5.658, 1.867, 8.214], [9.434, 1.867, 8.216], [1.88, 9.381, 8.319], [5.658, 9.381, 8.314], [9.432, 9.381, 8.32], [1.881, 5.633, 8.278], [9.431, 5.634, 8.28], [5.658, 5.632, 8.275], [3.767, 1.854, 8.613], [11.319, 1.854, 8.623], [7.548, 1.855, 8.615], [3.767, 9.421, 8.746], [11.318, 9.42, 8.763], [7.548, 9.42, 8.75], [3.767, 5.597, 8.704], [7.547, 5.598, 8.708], [11.319, 5.598, 8.718], [1.883, 1.866, 10.184], [5.657, 1.867, 10.176], [9.431, 1.867, 10.186], [9.428, 9.58, 10.308], [1.886, 9.58, 10.304], [5.657, 5.43, 10.235], [5.657, 9.587, 10.285], [1.886, 5.437, 10.25], [9.428, 5.438, 10.253], [3.771, 1.86, 10.539], [11.32, 1.86, 10.547], [7.543, 1.861, 10.54], [11.319, 9.822, 10.758], [7.54, 5.215, 10.701], [3.773, 5.215, 10.696], [3.773, 9.822, 10.751], [7.54, 9.823, 10.755], [11.32, 5.217, 10.702], [11.322, 3.528, 11.304], [3.781, 3.526, 11.298], [7.53, 3.526, 11.302], [3.782, 0.201, 11.308], [7.529, 0.201, 11.31], [11.322, 0.201, 11.318], [11.325, 8.833, 12.208], [7.499, 6.272, 12.103], [3.817, 8.837, 12.202], [3.816, 6.273, 12.095], [7.498, 8.84, 12.21], [11.324, 6.278, 12.101]], "held_atoms": [0, 1, 2, 3, 4, 5, 6, 7, 8, 9, 10, 11, 12, 13, 14, 15, 16, 17, 18, 19, 20, 21, 22, 23, 24, 25, 26, 27, 28, 29, 30, 31, 32, 33, 34, 35, 36, 37, 38, 39, 40, 41, 42, 43, 44, 45, 46, 47, 48, 49, 50, 51, 52, 53, 54, 55, 56], "kicked_atoms": [102], "direction_of_the_kick": [0, 0, 1], "moves_of_over_0.2_Å_by_the_end_of_the_trial_at_10.52_eV": {"O 76": [0.0, 0.13, 0.23], "O 84": [-0.04, 0.32, 0.19], "O 86": [0.04, 0.32, 0.19], "O 91": [-0.04, -0.34, 0.1], "O 92": [0.03, -0.34, 0.1], "Ti 94": [0.0, 0.06, 0.26], "O 102": [0.0, -0.24, 3.59]}}, "run_times": ["r²SCAN relaxation in VASP (114 atoms): 916 s on 32 vCPUs (AMD EPYC).", "single point in VASP (r²SCAN), 6 runs (113 to 114 atoms): 135 to 2,399 s each on 32 vCPUs (AMD EPYC, Intel Xeon).", "single points of a free atom or molecule in VASP, in several spin states (r²SCAN) (1 atoms): 37 s on 16 vCPUs (AMD EPYC).", "a leg of a r²SCAN trajectory in VASP, 9 runs (114 atoms): 3,725 to 10,007 s each on 32 vCPUs (AMD EPYC, Intel Xeon).", "single points in VASP (r²SCAN, r²SCAN+rVV10, PBEsol, RPBE), 2 runs (113 to 114 atoms): 155 to 594 s each on 32 vCPUs (AMD EPYC).", "single points of a free atom or molecule in VASP, in several spin states (r²SCAN, r²SCAN+rVV10, PBEsol, RPBE) (1 atoms): 45 s on 16 vCPUs (AMD EPYC).", "r²SCAN single point in VASP, with Bader's charges by critic2 (114 atoms): 170 s on 32 vCPUs (AMD EPYC).", "single points in VASP (r²SCAN, HSE06), 2 runs (113 to 114 atoms): 933 to 5,318 s each on 32 vCPUs (AMD EPYC).", "single points of a free atom or molecule in VASP, in several spin states (r²SCAN, HSE06) (1 atoms): 55 s on 16 vCPUs (AMD EPYC)."]}